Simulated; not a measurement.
{"formula": "WMo6Cr", "space_group": "P4/mmm", "property": "magnetic ordering temperature, exchange couplings and magnons", "method": {"name": "r²SCAN linear response, with a classical Monte Carlo", "program": "The DFT code and UppASD 6.0.2"}, "notes": ["The spins are turned slightly, with all the electrons free to relax, and the energy is mapped on E = −Σ J e·e over pairs of unit vectors, so a positive J favours parallel spins.", "The Curie–Weiss temperature is much rougher than an ordering temperature, and can have the wrong sign where couplings compete.", "A coupling's neighbours are the number of such pairs that an atom of its first site has, on average.", "An element's sites are numbered as they come in the structure.", "The values leave out spin–orbit coupling.", "The remaining notes are on the crystal's structure and ground state.", "r²SCAN puts the magnetic metals Cr, Fe and Co too low in energy beside many of their compounds, so one that has been made can seem unstable, most of all where that element is among its competing phases.", "r²SCAN can give a metal moments that are too large, or that the real one lacks, and can choose the wrong order."], "caution": "Some of these results are doubtful; see the notes after them.", "values": {"curie_temperature_K": 376, "mean_field_temperature_K": 398, "curie_weiss_temperature_K": 398, "model_keeps_the_order": true, "magnon_bandwidth_meV": 224, "mean_spins_by_hirshfeld_partitioning_μB": {"Cr": 1.24}, "chief_couplings": [{"pair": "Cr–Cr", "distance_Å": 4.42, "neighbours": 4, "J_meV": 3.62}, {"pair": "Cr–Cr", "distance_Å": 6.25, "neighbours": 4, "J_meV": 3.33}, {"pair": "Cr–Cr", "distance_Å": 6.25, "neighbours": 2, "J_meV": 1.86}, {"pair": "Cr–Cr", "distance_Å": 7.65, "neighbours": 8, "J_meV": 3.77}, {"pair": "Cr–Cr", "distance_Å": 8.84, "neighbours": 8, "J_meV": -0.47}, {"pair": "Cr–Cr", "distance_Å": 8.84, "neighbours": 4, "J_meV": -0.15}, {"pair": "Cr–Cr", "distance_Å": 10.82, "neighbours": 8, "J_meV": 2.22}, {"pair": "Cr–Cr", "distance_Å": 11.69, "neighbours": 16, "J_meV": 0.49}]}, "structure": {"cell": {"a": 4.421, "c": 6.245}, "sites": [["W", "1a", 0, 0, 0], ["Mo", "1b", 0, 0, 0.5], ["Mo", "1c", 0.5, 0.5, 0], ["Mo", "4i", 0, 0.5, 0.2528], ["Cr", "1d", 0.5, 0.5, 0.5]], "relaxed_in": "r²SCAN", "starting_structure": "a calculated one from the Open Quantum Materials Database"}, "ground_state": {"method": "r²SCAN", "program": "dft", "energy_above_hull_meV_per_atom": 70, "magnetic_order": "ferromagnetic"}, "notes_on_the_results": {"notes": ["In this calculation it is a metal. The moments on W (0.12 μB), Mo1 (0.14 μB), Mo2 (0.20 μB) and Mo3 (0.34 μB) count as induced, and not as spins. Induced moments are by Hirshfeld's partitioning. The spins of Cr are given the atoms' own moments, by Hirshfeld's partitioning, since the DFT code's figure for the moment that turns with each is much smaller, or of the other sign. The magnons depend on that choice, and are rough.", "All of one atom's couplings add up to: Cr +103 meV. The model fades them out between 12 and 24 Å, and each sum is of the faded ones, though the chief couplings are given whole.", "In the model this order is stable against every small turn, so no spiral, canting or other order lies lower.", "The magnons are from linear spin-wave theory without anisotropy, and the stiffness D of ħω = Dq² is 9510 meV Å². That is an exchange stiffness A of 11 pJ/m. The stiffness is for the crystal's own net moment, which is 0.29 times the sum of the model's spins. With the two so far apart, neither stiffness is given as a value. The higher magnons would be broadened by the electrons' spin flips.", "The response is on a k-mesh of 864 points, with a smearing of 0.1 eV.", "A metal's distant couplings converge slowly. In our test on 142 metals of up to 16 atoms, by the force theorem, a k-mesh 1.5 times as fine, with the couplings faded out by 36 Å, changed the mean-field temperature by a median 1%. It changed those stiffnesses and magnon speeds that we would give as values by a median 3%, and one in ten by over 14%, and it reversed the order's stability against small turns in 9 of the metals."]}, "run_times": {"this_property": ["r²SCAN single point (8 atoms, 108 k-points, spin-polarised, light settings): 5 s on 4 vCPUs (AMD EPYC).", "r²SCAN single point with exchange couplings (8 atoms, 864 k-points, spin-polarised): 7.7 min on 4 vCPUs (Intel Xeon).", "UppASD, classical Heisenberg Monte Carlo temperature scan with the model's ground state and spin waves (1 spin and 243 couplings per cell, supercells of some thousands of spins): 4.2 min on 2 vCPUs (AMD EPYC).", "Together these used 40 vCPU-minutes."]}}